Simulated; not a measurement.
{"material": "amorphous Al₀.₆P₀.₄O₁.₁₆N₀.₅ on GaN", "family": "amorphous insulators on GaN and silicon carbide", "design": {"channel": "GaN", "host": "Al", "guest": "P", "share": 0.4, "nitrogen": 0.3}, "what": "one periodic stack of amorphous Al₀.₆P₀.₄O₁.₁₆N₀.₅ and GaN(0001), with two interfaces", "formula": "Al29Ga120H18N146O61P19", "method": "Quenched from the melt with the learned potential PET-MAD, and partly relaxed in r²SCAN with the channel's inner planes held. The barriers use this stack's line-up, HSE06 edges for the channel, and dielectric-dependent PBE0 edges for the vibrating glass. The channel is two mirrored halves, whose backs are capped with hydrogen and face each other across a gap.", "check_against_measurements": {"summary": "Barriers for holes were compared with 18 photoemission values from three groups, mostly of simple oxides on GaN. A change of insulator within one group's values was 0.63 eV off, against 1.03 eV for predicting no change, but among the metal oxides alone it was hardly better than predicting no change. Barriers for electrons failed the same check (1.6 eV off, no better than no change), and oxynitrides, the interface's own dipole and the other properties are unchecked.", "properties": {"barrier for holes": {"bar": "missed, with an error in a change of 0.63 eV, where 0.5 was allowed and predicting no change gives 1.03", "least_change_taken_as_resolved": "0.65 eV"}}, "failed": {"barrier for electrons": "an error in a change of 1.63 eV, against a bar of 0.50 and 1.60 for predicting no change"}}, "known_limit": "Against 12 measured cases on GaN and SiC, ten of this method's conduction edges were within about 0.8 eV, as often high as low. MgO's was about 3 eV too low, and that of an oxide of Al and Ti 1.5 eV too high. So a change in the barrier for electrons between insulators was no better than predicting none.", "caveats": ["By our own rule, a cell is partly crystallised if its cations' strongest Bragg peak is over half a perfect crystal's. Glassy ones have 0.15 to 0.4 of it, and some lie between.", "The hybrid's gaps of these glasses can miss those of real films by about 2 eV either way. Silica's is 9.9 eV against a measured 8.9 (Afanas'ev and Stesmans, 2000), and MgO's barriers on GaN are 2.3 eV for holes and 0.1 for electrons, against a measured 1.2 and 2.8 (Supardan and colleagues, 2019)."], "against_photoemission": "This very pair wasn't compared. In the check's Al₂O₃ on GaN, the insulator's conduction edge over the channel's valence edge is 0.13 eV above the median of 3 series of measurements (whose values span 0.8 eV), and the barrier for holes is within 0.1 eV of the median of 2 series of measurements (whose values span 0.8 eV). In the check's Al₀.₆₄Ti₀.₃₆O₁.₆₈ on GaN, the insulator's conduction edge over the channel's valence edge is 1.55 eV above one group's measured value, and the barrier for holes is 0.66 eV above one group's measured value. Nitrogen moves the valence edge, and this design may miss by another amount.", "quench_ps": 14.4, "partly_crystallised": false, "strongest_bragg_peak_of_the_cations": 0.164, "barriers_ev": {"electrons": 3.479, "holes": 0.116}, "r2scan_gap_at_one_k_point_ev": 1.096, "largest_force_left_ev_angstrom": 0.168, "structure_from_learned_potential": {"lattice_angstrom": [[9.567, 5.524, 0.0], [-9.567, 5.524, 0.0], [0.0, 0.0, 47.308]], "sites_fractional": [["Ga", 0.0033, 0.4988, 0.5917], ["Ga", 0.1486, 0.8222, 0.5958], ["Ga", 0.0034, 0.0036, 0.5915], ["Ga", 0.1735, 0.3406, 0.591], ["Ga", 0.3367, 0.6742, 0.5974], ["Ga", 0.3349, 0.1654, 0.587], ["Ga", 0.5084, 0.5062, 0.5913], ["Ga", 0.666, 0.8309, 0.5929], ["Ga", 0.5106, 0.0043, 0.5952], ["Ga", 0.6782, 0.344, 0.5922], ["Ga", 0.8602, 0.687, 0.5933], ["Ga", 0.8388, 0.1679, 0.5922], ["N", 0.1689, 0.6686, 0.5808], ["N", 0.3319, 0.994, 0.5835], ["N", 0.1731, 0.1731, 0.578], ["N", 0.3403, 0.5088, 0.5804], ["N", 0.501, 0.8349, 0.5801], ["N", 0.5043, 0.334, 0.5801], ["N", 0.6806, 0.6706, 0.5796], ["N", 0.8319, 0.9983, 0.5793], ["N", 0.6745, 0.1753, 0.5796], ["N", 0.8423, 0.5113, 0.5791], ["N", 0.0093, 0.8482, 0.5756], ["N", 0.0044, 0.3341, 0.578], ["Ga", 0.1677, 0.6673, 0.5391], ["Ga", 0.3326, 0.9963, 0.5389], ["Ga", 0.1659, 0.1669, 0.5369], ["Ga", 0.334, 0.5024, 0.5386], ["Ga", 0.4996, 0.8327, 0.539], ["Ga", 0.5019, 0.3347, 0.5375], ["Ga", 0.6702, 0.6685, 0.5383], ["Ga", 0.8326, 0.9991, 0.5381], ["Ga", 0.6678, 0.1674, 0.5383], ["Ga", 0.835, 0.5024, 0.538], ["Ga", 0.0008, 0.8345, 0.5364], ["Ga", 0.9999, 0.3333, 0.5374], ["N", 0.0, 0.5, 0.5247], ["N", 0.1667, 0.8333, 0.5247], ["N", 0.0, 0.0, 0.5247], ["N", 0.1667, 0.3333, 0.5247], ["N", 0.3333, 0.6667, 0.5247], ["N", 0.3333, 0.1667, 0.5247], ["N", 0.5, 0.5, 0.5247], ["N", 0.6667, 0.8333, 0.5247], ["N", 0.5, 0.0, 0.5247], ["N", 0.6667, 0.3333, 0.5247], ["N", 0.8333, 0.6667, 0.5247], ["N", 0.8333, 0.1667, 0.5247], ["Ga", 0.0, 0.5, 0.4833], ["Ga", 0.1667, 0.8333, 0.4833], ["Ga", 0.0, 0.0, 0.4833], ["Ga", 0.1667, 0.3333, 0.4833], ["Ga", 0.3333, 0.6667, 0.4833], ["Ga", 0.3333, 0.1667, 0.4833], ["Ga", 0.5, 0.5, 0.4833], ["Ga", 0.6667, 0.8333, 0.4833], ["Ga", 0.5, 0.0, 0.4833], ["Ga", 0.6667, 0.3333, 0.4833], ["Ga", 0.8333, 0.6667, 0.4833], ["Ga", 0.8333, 0.1667, 0.4833], ["N", 0.1667, 0.6667, 0.4698], ["N", 0.3333, 1.0, 0.4698], ["N", 0.1667, 0.1667, 0.4698], ["N", 0.3333, 0.5, 0.4698], ["N", 0.5, 0.8333, 0.4698], ["N", 0.5, 0.3333, 0.4698], ["N", 0.6667, 0.6667, 0.4698], ["N", 0.8333, 1.0, 0.4698], ["N", 0.6667, 0.1667, 0.4698], ["N", 0.8333, 0.5, 0.4698], ["N", 0.0, 0.8333, 0.4698], ["N", 1.0, 0.3333, 0.4698], ["Ga", 0.1667, 0.6667, 0.4284], ["Ga", 0.3333, 1.0, 0.4284], ["Ga", 0.1667, 0.1667, 0.4284], ["Ga", 0.3333, 0.5, 0.4284], ["Ga", 0.5, 0.8333, 0.4284], ["Ga", 0.5, 0.3333, 0.4284], ["Ga", 0.6667, 0.6667, 0.4284], ["Ga", 0.8333, 1.0, 0.4284], ["Ga", 0.6667, 0.1667, 0.4284], ["Ga", 0.8333, 0.5, 0.4284], ["Ga", 0.0, 0.8333, 0.4284], ["Ga", 1.0, 0.3333, 0.4284], ["N", 0.0, 0.5, 0.4149], ["N", 0.1667, 0.8333, 0.4149], ["N", 0.0, 0.0, 0.4149], ["N", 0.1667, 0.3333, 0.4149], ["N", 0.3333, 0.6667, 0.4149], ["N", 0.3333, 0.1667, 0.4149], ["N", 0.5, 0.5, 0.4149], ["N", 0.6667, 0.8333, 0.4149], ["N", 0.5, 0.0, 0.4149], ["N", 0.6667, 0.3333, 0.4149], ["N", 0.8333, 0.6667, 0.4149], ["N", 0.8333, 0.1667, 0.4149], ["Ga", 0.0, 0.5, 0.3735], ["Ga", 0.1667, 0.8333, 0.3735], ["Ga", 0.0, 0.0, 0.3735], ["Ga", 0.1667, 0.3333, 0.3735], ["Ga", 0.3333, 0.6667, 0.3735], ["Ga", 0.3333, 0.1667, 0.3735], ["Ga", 0.5, 0.5, 0.3735], ["Ga", 0.6667, 0.8333, 0.3735], ["Ga", 0.5, 0.0, 0.3735], ["Ga", 0.6667, 0.3333, 0.3735], ["Ga", 0.8333, 0.6667, 0.3735], ["Ga", 0.8333, 0.1667, 0.3735], ["N", 0.1667, 0.6667, 0.36], ["N", 0.3333, 1.0, 0.36], ["N", 0.1667, 0.1667, 0.36], ["N", 0.3333, 0.5, 0.36], ["N", 0.5, 0.8333, 0.36], ["N", 0.5, 0.3333, 0.36], ["N", 0.6667, 0.6667, 0.36], ["N", 0.8333, 1.0, 0.36], ["N", 0.6667, 0.1667, 0.36], ["N", 0.8333, 0.5, 0.36], ["N", 0.0, 0.8333, 0.36], ["N", 1.0, 0.3333, 0.36], ["H", 0.3333, 1.0, 0.3384], ["H", 0.1667, 0.1667, 0.3384], ["H", 0.3333, 0.5, 0.3384], ["H", 0.5, 0.8333, 0.3384], ["H", 0.6667, 0.6667, 0.3384], ["H", 0.6667, 0.1667, 0.3384], ["H", 0.8333, 0.5, 0.3384], ["H", 0.0, 0.8333, 0.3384], ["H", 1.0, 0.3333, 0.3384], ["Ga", 0.9989, 0.4868, 0.9953], ["Ga", 0.1681, 0.8316, 0.0002], ["Ga", 0.0009, 0.9978, 0.0012], ["Ga", 0.1654, 0.3219, 0.9975], ["Ga", 0.3301, 0.6632, 0.0062], ["Ga", 0.3404, 0.1651, 0.0017], ["Ga", 0.5065, 0.4996, 0.0011], ["Ga", 0.6686, 0.8379, 0.9999], ["Ga", 0.5022, 0.0031, 0.0018], ["Ga", 0.6727, 0.3364, 0.0016], ["Ga", 0.8379, 0.6649, 0.9979], ["Ga", 0.8348, 0.1656, 0.0026], ["N", 0.1624, 0.6592, 0.0135], ["N", 0.3336, 0.9958, 0.0146], ["N", 0.1716, 0.1632, 0.0136], ["N", 0.3329, 0.4945, 0.0111], ["N", 0.4984, 0.8315, 0.0138], ["N", 0.5029, 0.3338, 0.0151], ["N", 0.6713, 0.6716, 0.0125], ["N", 0.8343, 0.998, 0.0146], ["N", 0.6699, 0.169, 0.0156], ["N", 0.8407, 0.5005, 0.0133], ["N", 0.9994, 0.8308, 0.0132], ["N", 0.0058, 0.3292, 0.0128], ["Ga", 0.1638, 0.6652, 0.055], ["Ga", 0.3329, 0.9991, 0.0554], ["Ga", 0.1673, 0.1663, 0.0549], ["Ga", 0.3329, 0.4973, 0.055], ["Ga", 0.5011, 0.8344, 0.0557], ["Ga", 0.5007, 0.3331, 0.0556], ["Ga", 0.6687, 0.6681, 0.0543], ["Ga", 0.8336, 0.9997, 0.0555], ["Ga", 0.6674, 0.1678, 0.0559], ["Ga", 0.8351, 0.5005, 0.0543], ["Ga", 0.9992, 0.8323, 0.0545], ["Ga", 0.0013, 0.3343, 0.0543], ["N", 0.0, 0.5, 0.0684], ["N", 0.1667, 0.8333, 0.0684], ["N", 0.0, 0.0, 0.0684], ["N", 0.1667, 0.3333, 0.0684], ["N", 0.3333, 0.6667, 0.0684], ["N", 0.3333, 0.1667, 0.0684], ["N", 0.5, 0.5, 0.0684], ["N", 0.6667, 0.8333, 0.0684], ["N", 0.5, 0.0, 0.0684], ["N", 0.6667, 0.3333, 0.0684], ["N", 0.8333, 0.6667, 0.0684], ["N", 0.8333, 0.1667, 0.0684], ["Ga", 0.0, 0.5, 0.1098], ["Ga", 0.1667, 0.8333, 0.1098], ["Ga", 0.0, 0.0, 0.1098], ["Ga", 0.1667, 0.3333, 0.1098], ["Ga", 0.3333, 0.6667, 0.1098], ["Ga", 0.3333, 0.1667, 0.1098], ["Ga", 0.5, 0.5, 0.1098], ["Ga", 0.6667, 0.8333, 0.1098], ["Ga", 0.5, 0.0, 0.1098], ["Ga", 0.6667, 0.3333, 0.1098], ["Ga", 0.8333, 0.6667, 0.1098], ["Ga", 0.8333, 0.1667, 0.1098], ["N", 0.1667, 0.6667, 0.1233], ["N", 0.3333, 1.0, 0.1233], ["N", 0.1667, 0.1667, 0.1233], ["N", 0.3333, 0.5, 0.1233], ["N", 0.5, 0.8333, 0.1233], ["N", 0.5, 0.3333, 0.1233], ["N", 0.6667, 0.6667, 0.1233], ["N", 0.8333, 1.0, 0.1233], ["N", 0.6667, 0.1667, 0.1233], ["N", 0.8333, 0.5, 0.1233], ["N", 0.0, 0.8333, 0.1233], ["N", 1.0, 0.3333, 0.1233], ["Ga", 0.1667, 0.6667, 0.1647], ["Ga", 0.3333, 1.0, 0.1647], ["Ga", 0.1667, 0.1667, 0.1647], ["Ga", 0.3333, 0.5, 0.1647], ["Ga", 0.5, 0.8333, 0.1647], ["Ga", 0.5, 0.3333, 0.1647], ["Ga", 0.6667, 0.6667, 0.1647], ["Ga", 0.8333, 1.0, 0.1647], ["Ga", 0.6667, 0.1667, 0.1647], ["Ga", 0.8333, 0.5, 0.1647], ["Ga", 0.0, 0.8333, 0.1647], ["Ga", 1.0, 0.3333, 0.1647], ["N", 0.0, 0.5, 0.1782], ["N", 0.1667, 0.8333, 0.1782], ["N", 0.0, 0.0, 0.1782], ["N", 0.1667, 0.3333, 0.1782], ["N", 0.3333, 0.6667, 0.1782], ["N", 0.3333, 0.1667, 0.1782], ["N", 0.5, 0.5, 0.1782], ["N", 0.6667, 0.8333, 0.1782], ["N", 0.5, 0.0, 0.1782], ["N", 0.6667, 0.3333, 0.1782], ["N", 0.8333, 0.6667, 0.1782], ["N", 0.8333, 0.1667, 0.1782], ["Ga", 0.0, 0.5, 0.2196], ["Ga", 0.1667, 0.8333, 0.2196], ["Ga", 0.0, 0.0, 0.2196], ["Ga", 0.1667, 0.3333, 0.2196], ["Ga", 0.3333, 0.6667, 0.2196], ["Ga", 0.3333, 0.1667, 0.2196], ["Ga", 0.5, 0.5, 0.2196], ["Ga", 0.6667, 0.8333, 0.2196], ["Ga", 0.5, 0.0, 0.2196], ["Ga", 0.6667, 0.3333, 0.2196], ["Ga", 0.8333, 0.6667, 0.2196], ["Ga", 0.8333, 0.1667, 0.2196], ["N", 0.1667, 0.6667, 0.2331], ["N", 0.3333, 1.0, 0.2331], ["N", 0.1667, 0.1667, 0.2331], ["N", 0.3333, 0.5, 0.2331], ["N", 0.5, 0.8333, 0.2331], ["N", 0.5, 0.3333, 0.2331], ["N", 0.6667, 0.6667, 0.2331], ["N", 0.8333, 1.0, 0.2331], ["N", 0.6667, 0.1667, 0.2331], ["N", 0.8333, 0.5, 0.2331], ["N", 0.0, 0.8333, 0.2331], ["N", 1.0, 0.3333, 0.2331], ["H", 0.3333, 1.0, 0.2547], ["H", 0.1667, 0.1667, 0.2547], ["H", 0.3333, 0.5, 0.2547], ["H", 0.5, 0.8333, 0.2547], ["H", 0.6667, 0.6667, 0.2547], ["H", 0.6667, 0.1667, 0.2547], ["H", 0.8333, 0.5, 0.2547], ["H", 0.0, 0.8333, 0.2547], ["H", 1.0, 0.3333, 0.2547], ["O", 0.838, 0.2774, 0.8996], ["P", 0.6787, 0.0314, 0.9512], ["P", 0.3732, 0.1277, 0.6823], ["N", 0.821, 0.6255, 0.9579], ["N", 0.7295, 0.6646, 0.6646], ["O", 0.2199, 0.1982, 0.8767], ["O", 0.1584, 0.8149, 0.9625], ["O", 0.5399, 0.5018, 0.9627], ["O", 0.9492, 0.2094, 0.8048], ["O", 0.4256, 0.8142, 0.6946], ["O", 0.914, 0.8044, 0.8953], ["O", 0.9678, 0.4438, 0.6294], ["P", 0.5459, 0.3205, 0.8469], ["N", 0.1163, 0.7124, 0.7165], ["P", 0.0709, 0.213, 0.7897], ["O", 0.9937, 0.1526, 0.9202], ["O", 0.3934, 0.633, 0.7787], ["Al", 0.3511, 0.6626, 0.6698], ["O", 0.65, 0.8881, 0.9623], ["P", 0.2728, 0.5208, 0.8879], ["Al", 0.0531, 0.5164, 0.7208], ["O", 0.5218, 0.1607, 0.6755], ["N", 0.2634, 0.0817, 0.783], ["P", 0.4491, 0.348, 0.7197], ["O", 0.832, 0.9357, 0.8144], ["P", 0.0835, 0.1329, 0.9422], ["N", 0.6512, 0.3403, 0.9606], ["Al", 0.8487, 0.6548, 0.9173], ["Al", 0.6443, 0.1192, 0.6604], ["Al", 0.2949, 0.4828, 0.7568], ["O", 0.3204, 0.0133, 0.7063], ["P", 0.0214, 0.7852, 0.7147], ["Al", 0.977, 0.4408, 0.9172], ["O", 0.2578, 0.4579, 0.858], ["N", 0.6711, 0.0509, 0.7367], ["Al", 0.6184, 0.9122, 0.7083], ["P", 0.5577, 0.9486, 0.8209], ["O", 0.15, 0.3099, 0.6298], ["O", 0.6111, 0.7199, 0.8852], ["O", 0.2052, 0.5698, 0.7439], ["O", 0.8204, 0.7493, 0.8444], ["P", 0.5974, 0.6457, 0.648], ["O", 0.7264, 0.4896, 0.765], ["N", 0.0131, 0.7683, 0.6277], ["O", 0.8859, 0.1592, 0.6302], ["O", 0.3384, 0.6798, 0.8856], ["O", 0.5241, 0.4333, 0.8624], ["N", 0.3899, 0.9012, 0.7509], ["Al", 0.0689, 0.7414, 0.8143], ["O", 0.6616, 0.7878, 0.7162], ["O", 0.7147, 0.0623, 0.6869], ["N", 0.0096, 0.8385, 0.6843], ["Al", 0.7889, 0.8237, 0.8743], ["N", 0.9669, 0.813, 0.7985], ["O", 0.8507, 0.66, 0.7222], ["P", 0.3235, 0.2148, 0.8046], ["Al", 0.5409, 0.5333, 0.8923], ["N", 0.5488, 0.0543, 0.9627], ["O", 0.6301, 0.7773, 0.6307], ["P", 0.6632, 0.4923, 0.9491], ["O", 0.0384, 0.1837, 0.6727], ["O", 0.3724, 0.4875, 0.9047], ["O", 0.0716, 0.7192, 0.8492], ["P", 0.5633, 0.0029, 0.7619], ["O", 0.5112, 0.9718, 0.8791], ["Al", 0.4171, 0.0473, 0.857], ["O", 0.8913, 0.5349, 0.6692], ["Al", 0.5081, 0.8075, 0.8732], ["N", 0.0164, 0.4869, 0.9563], ["O", 0.7142, 0.3859, 0.631], ["N", 0.6639, 0.5143, 0.9156], ["N", 0.5754, 0.2219, 0.8659], ["O", 0.8159, 0.1497, 0.9637], ["O", 0.1297, 0.453, 0.9019], ["O", 0.3194, 0.6828, 0.635], ["Al", 0.6213, 0.4855, 0.7941], ["O", 0.4895, 0.6238, 0.6717], ["N", 0.3953, 0.1989, 0.8327], ["P", 0.2128, 0.0812, 0.8945], ["Al", 0.1672, 0.2795, 0.8505], ["P", 0.8443, 0.4146, 0.6484], ["Al", 0.3103, 0.8506, 0.7145], ["Al", 0.069, 0.7755, 0.8823], ["O", 0.2756, 0.0569, 0.6565], ["N", 0.615, 0.475, 0.7162], ["O", 0.4312, 0.3623, 0.7907], ["N", 0.531, 0.8038, 0.8347], ["O", 0.169, 0.2691, 0.9593], ["N", 0.2358, 0.9676, 0.8799], ["P", 0.524, 0.1824, 0.9509], ["Al", 0.1133, 0.3432, 0.689], ["O", 0.8006, 0.2861, 0.6669], ["N", 0.8378, 0.412, 0.7253], ["N", 0.1822, 0.2226, 0.8145], ["N", 0.6754, 0.6753, 0.7984], ["O", 0.2004, 0.5211, 0.6868], ["P", 0.0234, 0.169, 0.6402], ["Al", 0.0935, 0.9401, 0.6518], ["O", 0.4315, 0.9708, 0.8249], ["O", 0.693, 0.0805, 0.8306], ["O", 0.1695, 0.7123, 0.792], ["O", 0.9936, 0.321, 0.7148], ["Al", 0.3938, 0.0879, 0.7591], ["Al", 0.685, 0.6601, 0.7022], ["Al", 0.0736, 0.9587, 0.7735], ["O", 0.0571, 0.8918, 0.7386], ["O", 0.9907, 0.2142, 0.8583], ["Al", 0.2875, 0.7169, 0.7688], ["O", 0.4573, 0.2476, 0.7408], ["N", 0.3671, 0.2635, 0.692], ["O", 0.6856, 0.039, 0.9192], ["Al", 0.05, 0.6592, 0.9473], ["O", 0.6533, 0.4058, 0.8232], ["O", 0.5215, 0.1748, 0.9191], ["Al", 0.6342, 0.1504, 0.8945], ["P", 0.8235, 0.7915, 0.813], ["P", 0.754, 0.4889, 0.7332], ["O", 0.5562, 0.1285, 0.7745], ["O", 0.3869, 0.1575, 0.9639], ["Al", 0.8553, 0.0861, 0.8338], ["O", 0.1499, 0.3423, 0.7714], ["O", 0.5263, 0.5121, 0.6298], ["O", 0.5744, 0.0293, 0.6305], ["O", 0.9899, 0.0124, 0.9624], ["N", 0.0282, 0.0338, 0.631], ["Al", 0.9035, 0.6922, 0.6593], ["Al", 0.7989, 0.2179, 0.7148], ["Al", 0.8975, 0.1542, 0.8913], ["O", 0.3694, 0.4221, 0.7312], ["N", 0.5764, 0.9133, 0.7877], ["Al", 0.5475, 0.7352, 0.7996], ["N", 0.1755, 0.0779, 0.9257], ["O", 0.0218, 0.0844, 0.7709], ["O", 0.807, 0.9902, 0.8717], ["N", 0.0003, 0.6303, 0.9098]]}, "structure_after_r2scan": {"lattice_angstrom": [[9.567, 5.524, 0.0], [-9.567, 5.524, 0.0], [0.0, 0.0, 47.308]], "sites_fractional": [["Ga", 0.998, 0.4961, 0.5917], ["Ga", 0.1425, 0.8191, 0.5967], ["Ga", 0.0003, 0.0019, 0.5925], ["Ga", 0.1698, 0.3385, 0.5913], ["Ga", 0.3328, 0.672, 0.5975], ["Ga", 0.3311, 0.164, 0.5874], ["Ga", 0.5035, 0.5043, 0.5911], ["Ga", 0.6628, 0.8295, 0.5929], ["Ga", 0.5055, 0.0024, 0.5956], ["Ga", 0.6742, 0.3431, 0.592], ["Ga", 0.856, 0.684, 0.5942], ["Ga", 0.8369, 0.167, 0.5925], ["N", 0.1643, 0.6668, 0.5811], ["N", 0.3275, 0.9923, 0.5832], ["N", 0.1694, 0.1712, 0.5781], ["N", 0.3357, 0.5068, 0.58], ["N", 0.4982, 0.8342, 0.5802], ["N", 0.5006, 0.3328, 0.5798], ["N", 0.6769, 0.6687, 0.5798], ["N", 0.8294, 0.9966, 0.5794], ["N", 0.6716, 0.1735, 0.58], ["N", 0.839, 0.51, 0.5786], ["N", 0.0057, 0.8463, 0.5761], ["N", 0.0016, 0.333, 0.5779], ["Ga", 0.1671, 0.6672, 0.5394], ["Ga", 0.3319, 0.9959, 0.5392], ["Ga", 0.1654, 0.1668, 0.5372], ["Ga", 0.3332, 0.5021, 0.5387], ["Ga", 0.4992, 0.8328, 0.5392], ["Ga", 0.5013, 0.3344, 0.5376], ["Ga", 0.6702, 0.6683, 0.5386], ["Ga", 0.8325, 0.999, 0.5384], ["Ga", 0.6677, 0.1673, 0.5387], ["Ga", 0.8349, 0.5026, 0.538], ["Ga", 0.0006, 0.8346, 0.5369], ["Ga", 0.9997, 0.3332, 0.5376], ["N", 0.0, 0.5, 0.5247], ["N", 0.1667, 0.8333, 0.5247], ["N", 0.0, 0.0, 0.5247], ["N", 0.1667, 0.3333, 0.5247], ["N", 0.3333, 0.6667, 0.5247], ["N", 0.3333, 0.1667, 0.5247], ["N", 0.5, 0.5, 0.5247], ["N", 0.6667, 0.8333, 0.5247], ["N", 0.5, 0.0, 0.5247], ["N", 0.6667, 0.3333, 0.5247], ["N", 0.8333, 0.6667, 0.5247], ["N", 0.8333, 0.1667, 0.5247], ["Ga", 0.0, 0.5, 0.4833], ["Ga", 0.1667, 0.8333, 0.4833], ["Ga", 0.0, 0.0, 0.4833], ["Ga", 0.1667, 0.3333, 0.4833], ["Ga", 0.3333, 0.6667, 0.4833], ["Ga", 0.3333, 0.1667, 0.4833], ["Ga", 0.5, 0.5, 0.4833], ["Ga", 0.6667, 0.8333, 0.4833], ["Ga", 0.5, 0.0, 0.4833], ["Ga", 0.6667, 0.3333, 0.4833], ["Ga", 0.8333, 0.6667, 0.4833], ["Ga", 0.8333, 0.1667, 0.4833], ["N", 0.1667, 0.6667, 0.4698], ["N", 0.3333, 1.0, 0.4698], ["N", 0.1667, 0.1667, 0.4698], ["N", 0.3333, 0.5, 0.4698], ["N", 0.5, 0.8333, 0.4698], ["N", 0.5, 0.3333, 0.4698], ["N", 0.6667, 0.6667, 0.4698], ["N", 0.8333, 1.0, 0.4698], ["N", 0.6667, 0.1667, 0.4698], ["N", 0.8333, 0.5, 0.4698], ["N", 0.0, 0.8333, 0.4698], ["N", 1.0, 0.3333, 0.4698], ["Ga", 0.1667, 0.6667, 0.4284], ["Ga", 0.3333, 1.0, 0.4284], ["Ga", 0.1667, 0.1667, 0.4284], ["Ga", 0.3333, 0.5, 0.4284], ["Ga", 0.5, 0.8333, 0.4284], ["Ga", 0.5, 0.3333, 0.4284], ["Ga", 0.6667, 0.6667, 0.4284], ["Ga", 0.8333, 1.0, 0.4284], ["Ga", 0.6667, 0.1667, 0.4284], ["Ga", 0.8333, 0.5, 0.4284], ["Ga", 0.0, 0.8333, 0.4284], ["Ga", 1.0, 0.3333, 0.4284], ["N", 0.0, 0.5, 0.4149], ["N", 0.1667, 0.8333, 0.4149], ["N", 0.0, 0.0, 0.4149], ["N", 0.1667, 0.3333, 0.4149], ["N", 0.3333, 0.6667, 0.4149], ["N", 0.3333, 0.1667, 0.4149], ["N", 0.5, 0.5, 0.4149], ["N", 0.6667, 0.8333, 0.4149], ["N", 0.5, 0.0, 0.4149], ["N", 0.6667, 0.3333, 0.4149], ["N", 0.8333, 0.6667, 0.4149], ["N", 0.8333, 0.1667, 0.4149], ["Ga", 0.0, 0.5, 0.3735], ["Ga", 0.1667, 0.8333, 0.3735], ["Ga", 0.0, 0.0, 0.3735], ["Ga", 0.1667, 0.3333, 0.3735], ["Ga", 0.3333, 0.6667, 0.3735], ["Ga", 0.3333, 0.1667, 0.3735], ["Ga", 0.5, 0.5, 0.3735], ["Ga", 0.6667, 0.8333, 0.3735], ["Ga", 0.5, 0.0, 0.3735], ["Ga", 0.6667, 0.3333, 0.3735], ["Ga", 0.8333, 0.6667, 0.3735], ["Ga", 0.8333, 0.1667, 0.3735], ["N", 0.1667, 0.6667, 0.36], ["N", 0.3333, 1.0, 0.36], ["N", 0.1667, 0.1667, 0.36], ["N", 0.3333, 0.5, 0.36], ["N", 0.5, 0.8333, 0.36], ["N", 0.5, 0.3333, 0.36], ["N", 0.6667, 0.6667, 0.36], ["N", 0.8333, 1.0, 0.36], ["N", 0.6667, 0.1667, 0.36], ["N", 0.8333, 0.5, 0.36], ["N", 0.0, 0.8333, 0.36], ["N", 1.0, 0.3333, 0.36], ["H", 0.3333, 1.0, 0.3384], ["H", 0.1667, 0.1667, 0.3384], ["H", 0.3333, 0.5, 0.3384], ["H", 0.5, 0.8333, 0.3384], ["H", 0.6667, 0.6667, 0.3384], ["H", 0.6667, 0.1667, 0.3384], ["H", 0.8333, 0.5, 0.3384], ["H", 0.0, 0.8333, 0.3384], ["H", 1.0, 0.3333, 0.3384], ["Ga", 0.9935, 0.4853, 0.9948], ["Ga", 0.1616, 0.8289, 0.9995], ["Ga", 0.996, 0.9964, 0.0008], ["Ga", 0.1594, 0.3197, 0.9971], ["Ga", 0.3262, 0.662, 0.0058], ["Ga", 0.3354, 0.1633, 0.002], ["Ga", 0.5006, 0.4972, 0.0015], ["Ga", 0.6642, 0.8369, 0.9997], ["Ga", 0.4971, 0.0012, 0.0017], ["Ga", 0.6679, 0.3349, 0.0011], ["Ga", 0.8314, 0.6627, 0.9973], ["Ga", 0.8298, 0.1642, 0.0021], ["N", 0.1585, 0.6579, 0.0133], ["N", 0.3282, 0.9929, 0.0145], ["N", 0.167, 0.1618, 0.0135], ["N", 0.3275, 0.4924, 0.0113], ["N", 0.4946, 0.8306, 0.0139], ["N", 0.4987, 0.332, 0.0153], ["N", 0.6659, 0.6703, 0.0126], ["N", 0.8301, 0.9972, 0.0145], ["N", 0.6655, 0.168, 0.0154], ["N", 0.835, 0.4992, 0.0132], ["N", 0.9937, 0.829, 0.0131], ["N", 0.0008, 0.3276, 0.0128], ["Ga", 0.1632, 0.6651, 0.0547], ["Ga", 0.3323, 0.9986, 0.0552], ["Ga", 0.1667, 0.1661, 0.0547], ["Ga", 0.3321, 0.497, 0.0548], ["Ga", 0.5007, 0.8343, 0.0556], ["Ga", 0.5005, 0.3329, 0.0556], ["Ga", 0.6685, 0.6682, 0.0542], ["Ga", 0.8332, 0.9998, 0.0552], ["Ga", 0.6672, 0.168, 0.0557], ["Ga", 0.8344, 0.5004, 0.054], ["Ga", 0.9984, 0.8322, 0.0543], ["Ga", 0.0007, 0.334, 0.0541], ["N", 0.0, 0.5, 0.0684], ["N", 0.1667, 0.8333, 0.0684], ["N", 0.0, 0.0, 0.0684], ["N", 0.1667, 0.3333, 0.0684], ["N", 0.3333, 0.6667, 0.0684], ["N", 0.3333, 0.1667, 0.0684], ["N", 0.5, 0.5, 0.0684], ["N", 0.6667, 0.8333, 0.0684], ["N", 0.5, 0.0, 0.0684], ["N", 0.6667, 0.3333, 0.0684], ["N", 0.8333, 0.6667, 0.0684], ["N", 0.8333, 0.1667, 0.0684], ["Ga", 0.0, 0.5, 0.1098], ["Ga", 0.1667, 0.8333, 0.1098], ["Ga", 0.0, 0.0, 0.1098], ["Ga", 0.1667, 0.3333, 0.1098], ["Ga", 0.3333, 0.6667, 0.1098], ["Ga", 0.3333, 0.1667, 0.1098], ["Ga", 0.5, 0.5, 0.1098], ["Ga", 0.6667, 0.8333, 0.1098], ["Ga", 0.5, 0.0, 0.1098], ["Ga", 0.6667, 0.3333, 0.1098], ["Ga", 0.8333, 0.6667, 0.1098], ["Ga", 0.8333, 0.1667, 0.1098], ["N", 0.1667, 0.6667, 0.1233], ["N", 0.3333, 1.0, 0.1233], ["N", 0.1667, 0.1667, 0.1233], ["N", 0.3333, 0.5, 0.1233], ["N", 0.5, 0.8333, 0.1233], ["N", 0.5, 0.3333, 0.1233], ["N", 0.6667, 0.6667, 0.1233], ["N", 0.8333, 1.0, 0.1233], ["N", 0.6667, 0.1667, 0.1233], ["N", 0.8333, 0.5, 0.1233], ["N", 0.0, 0.8333, 0.1233], ["N", 1.0, 0.3333, 0.1233], ["Ga", 0.1667, 0.6667, 0.1647], ["Ga", 0.3333, 1.0, 0.1647], ["Ga", 0.1667, 0.1667, 0.1647], ["Ga", 0.3333, 0.5, 0.1647], ["Ga", 0.5, 0.8333, 0.1647], ["Ga", 0.5, 0.3333, 0.1647], ["Ga", 0.6667, 0.6667, 0.1647], ["Ga", 0.8333, 1.0, 0.1647], ["Ga", 0.6667, 0.1667, 0.1647], ["Ga", 0.8333, 0.5, 0.1647], ["Ga", 0.0, 0.8333, 0.1647], ["Ga", 1.0, 0.3333, 0.1647], ["N", 0.0, 0.5, 0.1782], ["N", 0.1667, 0.8333, 0.1782], ["N", 0.0, 0.0, 0.1782], ["N", 0.1667, 0.3333, 0.1782], ["N", 0.3333, 0.6667, 0.1782], ["N", 0.3333, 0.1667, 0.1782], ["N", 0.5, 0.5, 0.1782], ["N", 0.6667, 0.8333, 0.1782], ["N", 0.5, 0.0, 0.1782], ["N", 0.6667, 0.3333, 0.1782], ["N", 0.8333, 0.6667, 0.1782], ["N", 0.8333, 0.1667, 0.1782], ["Ga", 0.0, 0.5, 0.2196], ["Ga", 0.1667, 0.8333, 0.2196], ["Ga", 0.0, 0.0, 0.2196], ["Ga", 0.1667, 0.3333, 0.2196], ["Ga", 0.3333, 0.6667, 0.2196], ["Ga", 0.3333, 0.1667, 0.2196], ["Ga", 0.5, 0.5, 0.2196], ["Ga", 0.6667, 0.8333, 0.2196], ["Ga", 0.5, 0.0, 0.2196], ["Ga", 0.6667, 0.3333, 0.2196], ["Ga", 0.8333, 0.6667, 0.2196], ["Ga", 0.8333, 0.1667, 0.2196], ["N", 0.1667, 0.6667, 0.2331], ["N", 0.3333, 1.0, 0.2331], ["N", 0.1667, 0.1667, 0.2331], ["N", 0.3333, 0.5, 0.2331], ["N", 0.5, 0.8333, 0.2331], ["N", 0.5, 0.3333, 0.2331], ["N", 0.6667, 0.6667, 0.2331], ["N", 0.8333, 1.0, 0.2331], ["N", 0.6667, 0.1667, 0.2331], ["N", 0.8333, 0.5, 0.2331], ["N", 0.0, 0.8333, 0.2331], ["N", 1.0, 0.3333, 0.2331], ["H", 0.3333, 1.0, 0.2547], ["H", 0.1667, 0.1667, 0.2547], ["H", 0.3333, 0.5, 0.2547], ["H", 0.5, 0.8333, 0.2547], ["H", 0.6667, 0.6667, 0.2547], ["H", 0.6667, 0.1667, 0.2547], ["H", 0.8333, 0.5, 0.2547], ["H", 0.0, 0.8333, 0.2547], ["H", 1.0, 0.3333, 0.2547], ["O", 0.8128, 0.2705, 0.8997], ["P", 0.6681, 0.0269, 0.951], ["P", 0.3502, 0.1144, 0.6864], ["N", 0.8055, 0.6202, 0.9575], ["N", 0.7122, 0.6537, 0.6644], ["O", 0.1853, 0.1819, 0.876], ["O", 0.1379, 0.8059, 0.9623], ["O", 0.5254, 0.4953, 0.9632], ["O", 0.9131, 0.194, 0.8054], ["O", 0.3988, 0.8053, 0.695], ["O", 0.891, 0.7984, 0.8952], ["O", 0.9511, 0.4365, 0.6287], ["P", 0.5114, 0.3074, 0.8466], ["N", 0.0814, 0.6929, 0.7179], ["P", 0.0327, 0.1937, 0.7901], ["O", 0.9723, 0.142, 0.9201], ["O", 0.3548, 0.6124, 0.7808], ["Al", 0.335, 0.6539, 0.6702], ["O", 0.6407, 0.8841, 0.9624], ["P", 0.2462, 0.5069, 0.8884], ["Al", 0.006, 0.4979, 0.726], ["O", 0.4991, 0.1485, 0.6797], ["N", 0.2291, 0.0693, 0.7818], ["P", 0.4183, 0.3402, 0.7209], ["O", 0.7984, 0.9217, 0.8157], ["P", 0.0661, 0.1286, 0.9419], ["N", 0.6381, 0.3356, 0.9604], ["Al", 0.8271, 0.6488, 0.9166], ["Al", 0.6195, 0.111, 0.6625], ["Al", 0.2586, 0.4639, 0.7583], ["O", 0.3023, 0.0077, 0.713], ["P", 0.9887, 0.7681, 0.7161], ["Al", 0.9534, 0.4336, 0.9165], ["O", 0.2294, 0.4451, 0.8583], ["N", 0.6332, 0.0363, 0.739], ["Al", 0.591, 0.9051, 0.7101], ["P", 0.5243, 0.9331, 0.8226], ["O", 0.1432, 0.3069, 0.6297], ["O", 0.5842, 0.7091, 0.8867], ["O", 0.1669, 0.549, 0.7453], ["O", 0.7839, 0.732, 0.8452], ["P", 0.5852, 0.6433, 0.6476], ["O", 0.6885, 0.4808, 0.7653], ["N", 0.9968, 0.7608, 0.6283], ["O", 0.8796, 0.1538, 0.6301], ["O", 0.3108, 0.6659, 0.8868], ["O", 0.4907, 0.4196, 0.8626], ["N", 0.3538, 0.8709, 0.7523], ["Al", 0.0308, 0.7241, 0.8146], ["O", 0.6388, 0.783, 0.7166], ["O", 0.6923, 0.0596, 0.6894], ["N", 0.9866, 0.8258, 0.6855], ["Al", 0.7608, 0.8126, 0.8747], ["N", 0.9302, 0.7975, 0.7992], ["O", 0.8203, 0.6463, 0.7226], ["P", 0.289, 0.1994, 0.8041], ["Al", 0.5148, 0.5222, 0.8924], ["N", 0.5382, 0.0498, 0.9626], ["O", 0.6227, 0.777, 0.6306], ["P", 0.6469, 0.486, 0.9488], ["O", 0.0274, 0.1832, 0.6733], ["O", 0.3456, 0.4731, 0.9051], ["O", 0.0388, 0.7066, 0.8494], ["P", 0.5204, 0.9818, 0.7636], ["O", 0.4857, 0.9618, 0.8804], ["Al", 0.3861, 0.0359, 0.8574], ["O", 0.8787, 0.5254, 0.6695], ["Al", 0.4801, 0.7958, 0.8747], ["N", 0.9962, 0.4808, 0.9559], ["O", 0.7044, 0.3979, 0.6299], ["N", 0.6426, 0.5078, 0.9156], ["N", 0.5433, 0.2107, 0.8658], ["O", 0.805, 0.1456, 0.9634], ["O", 0.1035, 0.4385, 0.9024], ["O", 0.3145, 0.6799, 0.6349], ["Al", 0.5838, 0.4731, 0.7946], ["O", 0.4838, 0.626, 0.6728], ["N", 0.3625, 0.185, 0.8323], ["P", 0.1866, 0.0716, 0.8943], ["Al", 0.1333, 0.2664, 0.8505], ["P", 0.8277, 0.4094, 0.6477], ["Al", 0.2764, 0.8268, 0.7164], ["Al", 0.0451, 0.7675, 0.8822], ["O", 0.2548, 0.0309, 0.6615], ["N", 0.5821, 0.4679, 0.7159], ["O", 0.3937, 0.3507, 0.7912], ["N", 0.4997, 0.7898, 0.8365], ["O", 0.1486, 0.2654, 0.9591], ["N", 0.2093, 0.9564, 0.8804], ["P", 0.5113, 0.1768, 0.951], ["Al", 0.0876, 0.3375, 0.6912], ["O", 0.7759, 0.2753, 0.664], ["N", 0.7981, 0.3965, 0.7272], ["N", 0.1459, 0.2045, 0.8146], ["N", 0.6395, 0.6618, 0.7992], ["O", 0.1927, 0.5078, 0.6851], ["P", 0.018, 0.168, 0.6409], ["Al", 0.0741, 0.9289, 0.6539], ["O", 0.3965, 0.9525, 0.8265], ["O", 0.6591, 0.0661, 0.8319], ["O", 0.1234, 0.6888, 0.7915], ["O", 0.9606, 0.3143, 0.7155], ["Al", 0.3525, 0.0717, 0.7554], ["Al", 0.6399, 0.6468, 0.7004], ["Al", 0.0377, 0.943, 0.7743], ["O", 0.026, 0.8758, 0.7397], ["O", 0.9586, 0.2032, 0.8589], ["Al", 0.25, 0.6949, 0.7708], ["O", 0.4327, 0.248, 0.7429], ["N", 0.3379, 0.2484, 0.6937], ["O", 0.6743, 0.0331, 0.919], ["Al", 0.0249, 0.6512, 0.947], ["O", 0.6186, 0.3928, 0.823], ["O", 0.505, 0.1683, 0.9195], ["Al", 0.6086, 0.1427, 0.8934], ["P", 0.7875, 0.7769, 0.8139], ["P", 0.7191, 0.4808, 0.7339], ["O", 0.5062, 0.1052, 0.7745], ["O", 0.3751, 0.1522, 0.9643], ["Al", 0.822, 0.0726, 0.8349], ["O", 0.1105, 0.3208, 0.7711], ["O", 0.5032, 0.5108, 0.6295], ["O", 0.5512, 0.0276, 0.6318], ["O", 0.9758, 0.0071, 0.9624], ["N", 0.026, 0.0331, 0.6319], ["Al", 0.8856, 0.6808, 0.6604], ["Al", 0.7632, 0.2033, 0.7188], ["Al", 0.8678, 0.1414, 0.8924], ["O", 0.3356, 0.4122, 0.7314], ["N", 0.5407, 0.8977, 0.7895], ["Al", 0.5102, 0.7188, 0.8013], ["N", 0.1651, 0.081, 0.9261], ["O", 0.9801, 0.0641, 0.7714], ["O", 0.7787, 0.9785, 0.8723], ["N", 0.9769, 0.622, 0.9095]]}, "definitions": "The barrier for holes is the channel's valence edge less the insulator's, and that for electrons is the insulator's conduction edge less the channel's. By our own rule, the glass's valence edge passes over one filled level for every 20 anions, which in oxides usually puts it 0.2 to 0.7 eV under the highest, and with nitrogen can put it further. Its conduction edge passes over up to as many empty levels that are spread over fewer than ten atoms.", "run_times": ["r²SCAN and HSE06 on the channel's crystal (4 atoms): 11 s on 16 vCPUs (Intel Xeon).", "melt, quench and vibrations of the glass with PET-MAD, 6 runs (119 atoms): 1,850 to 2,402 s each on 4 vCPUs (AMD EPYC).", "r²SCAN relaxation of the glass in the DFT code, with no result: 1,349 s on 16 vCPUs (Intel Xeon).", "r²SCAN relaxation of the glass in the DFT code, 5 runs (119 atoms): 199 to 255 s each on 16 vCPUs (AMD EPYC, Intel Xeon).", "levels of the glass in the DFT code, once with HSE06 and twice with dielectric-dependent PBE0, 5 runs (119 atoms): 127 to 495 s each on 16 vCPUs (AMD EPYC, Intel Xeon).", "melt and quench of the insulator on the channel with PET-MAD, 10 runs (303 atoms): 681 to 2,543 s each on 16 vCPUs (AMD EPYC, Intel Xeon).", "r²SCAN relaxation of the stack in the DFT code, 10 runs (393 atoms): 301 to 726 s each on 16 vCPUs (AMD EPYC, Intel Xeon)."]}